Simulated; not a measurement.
{"formula": "K2Ag2HgCl6", "space_group": "C2/m", "property": "electric field gradients and quadrupole couplings", "method": {"name": "r²SCAN+rVV10", "program": "dft", "known_error": "These runs use's own PAW data, which differ from the ground state's."}, "notes": ["The gradients are for atoms at rest. Vzz is the tensor's principal value of largest size. A coupling is the size of eQVzz/h, for the isotope's tabulated quadrupole moment Q (Stone, IAEA, INDC(NDS)-0833, 2021). A site's number counts its element's sites in the structure's order.", "Spin–orbit coupling is left out, which can move the gradients at and beside Hg. In our tests it moved some heavy elements' by next to nothing, and Bi's in Bi₂Se₃ by over half.", "We haven't compared a gradient at Hg with measurement, so the known error doesn't cover it.", "The remaining notes are on the crystal's structure and ground state.", "r²SCAN+rVV10 puts Cu's and Ag's filled d levels too high, so such a compound's gap is typically 1 to 2 eV too narrow, and can close."], "values": {"sites": {"K": {"Vzz_1e21_V_per_m2": 0.5, "asymmetry": 0.65, "isotope": "39K", "quadrupole_coupling_size_MHz": 0.731, "highest_NQR_line_MHz": 0.39}, "Ag": {"Vzz_1e21_V_per_m2": -8.45, "asymmetry": 0.44}, "Hg": {"Vzz_1e21_V_per_m2": -33.9, "asymmetry": 0.03, "Vzz_axis": "towards a neighbouring Cl", "isotope": "201Hg", "quadrupole_coupling_size_MHz": 317, "highest_NQR_line_MHz": 158}, "Cl1": {"Vzz_1e21_V_per_m2": 15.0, "asymmetry": 0.17, "isotope": "35Cl", "quadrupole_coupling_size_MHz": 29.7, "highest_NQR_line_MHz": 14.9}, "Cl2": {"Vzz_1e21_V_per_m2": -7.18, "asymmetry": 0.24, "isotope": "35Cl", "quadrupole_coupling_size_MHz": 14.2, "highest_NQR_line_MHz": 7.16}}}, "structure": {"cell": {"a": 7.336, "b": 12.867, "c": 6.475, "beta": 109.03}, "sites": [["K", "4g", 0, 0.3385, 0], ["Ag", "4h", 0, 0.1862, 0.5], ["Hg", "2a", 0, 0, 0], ["Cl", "4i", 0.196, 0, 0.7593], ["Cl", "8j", 0.2321, 0.1618, 0.2765]], "relaxed_in": "r²SCAN+rVV10", "starting_structure": "a calculated one from the Alexandria database"}, "ground_state": {"method": "r²SCAN+rVV10", "program": "dft", "energy_above_hull_meV_per_atom": 45, "magnetic_order": "none"}, "run_times": {"this_property": ["r²SCAN+rVV10 single point with electric field gradients (11 atoms, 135 k-points): 50 s on 4 vCPUs (Intel Xeon)."]}}